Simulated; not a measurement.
{"material": "Hf0.5Zr0.5O2 with Ga on 9.38% of the cation sites and P on 9.38% of the cation sites, stress-free", "series": ["Hf0.5Zr0.5O2 with 3 X on cation sites and 3 P on cation sites, in a cell of 32 formula units, stress-free: the element X changes", "Hf0.5Zr0.5O2 with n Ga on cation sites and n P on cation sites, in a cell of 32 formula units, stress-free: the number n changes", "Fluorite oxides with 3 Ga on cation sites and 3 P on cation sites, in a cell of 32 formula units, stress-free: the host changes"], "method": "Plane-wave PAW DFT in our DFT code, with static nuclei, in a neutral periodic cell of 32 formula units, Hf13Zr13Ga3P3O64. Structures were searched with the learned potential PET-MAD, which also proposed the steps, and relaxed on r²SCAN+rVV10's forces at the k-point (¼, ¼, ¼). Values in r²SCAN, PBEsol and LDA are each relaxed again in that functional, on its own lattice, and HSE06's are single points on the r²SCAN+rVV10 structures. Energies, gaps and charges are taken on four k-points that include Γ, after a search for lower electronic states, which also tries spin in the main method, and in the others if the gap is narrow. A gap is between the last filled and the first empty level there, a defect's included. The smooth cutoff is centred at 570 eV, or 510 eV in HSE06. The cell's edges are free and its angles held, but for the monoclinic phase's own. The polar phase's long axis is a, its polar and spacer layers alternate along b, and its polar axis is c. Space groups are those of the pure oxides. Each phase was tested for a plateau by relaxing its atoms further, towards 0.001 eV/Å, and then its cell if they moved, and any fall of over 0.5 meV per formula unit was kept. The cations are in one fixed quasi-random arrangement. Coordinations are Hoppe's effective ones, with their weighted bond lengths. The search for the tetragonal phase leans against forms in which Hf and Zr lose their eighth bond, and of two searches for a sevenfold phase, one that keeps it whole is preferred to one that half collapses. Two cells' levels are lined up by the mean electrostatic potential at their O atoms. There is no vibrational, surface or interface energy.", "known_errors": ["The checks against measurements give mean differences, for r²SCAN+rVV10 unless another method is named. Our marks were set beforehand. A value's is in brackets, and changes between compositions or stresses have to be within 50% of their size, with 80% going the right way.", "The polar phase's lattice constants, against measured ones of HfO2 with Ce, Y or Zr and of ZrO2: 0.6% off on 16 values (mark 1%). This met our marks.", "The HSE06 gap, against a film of Hf0.5Zr0.5O2: 6% too high on 1 value (mark 10%). This met our marks.", "The tetragonal phase's energy over the monoclinic's at 0 K, against the heats of that change in hot HfO2 and ZrO2: 28% too high on 2 values (mark 30%); the change is 98% off. This missed our marks.", "Whether the dopants with which one lab found a high remanent polarisation (Y, La, Sr, Ba, Nd, Sm and Er) favour polar over monoclinic HfO2, at 6.25%, more than those with a low one (Al, Ga, In, Mg, Co and Ni): 42 of 42 pairs go the right way. This met our marks. The order within either group wasn't tested.", "Which way HfO2's phases move with more Y, Sr, Ba, Mg or Ce, against experiment: 5 of 6 go the right way. This met our marks. The wrong one is Mg's.", "Other dopants weren't checked, nor the effects of vacancies or strain.", "VASP's r²SCAN+rVV10 differs by 6% on 23 energies (of 36 meV per formula unit on average).", "In undoped crystals, on 33 energies (of 47 meV per formula unit on average), the differences from the RPA are 6% for r²SCAN+rVV10, 33% for r²SCAN, 13% for PBEsol, 35% for LDA and 50% for HSE06.", "A doped cell's stress-free phases are searched twice, the second time harder. So a lower form may remain.", "Another quasi-random arrangement of the dopants changed 84 energies between phases by 24% on average, and 28 meV per formula unit at most."], "doubts": ["Some of these results are doubtful; see the notes after them."], "energy_over_the_monoclinic_phase_meV_per_formula_unit": {"antipolar orthorhombic (Pbca)": {"r²SCAN+rVV10": 151.6, "r²SCAN": 172.4, "PBEsol": 158.4, "LDA": 145.8, "HSE06": 190.6, "methods_agree_on_the_sign": "yes"}, "tetragonal (P4₂/nmc)": {"r²SCAN+rVV10": -31.3, "r²SCAN": -9.4, "PBEsol": -11.7, "LDA": -35.2, "HSE06": 3.2, "methods_agree_on_the_sign": "no"}}, "lowest_of_these": {"r²SCAN+rVV10": "tetragonal", "r²SCAN": "tetragonal", "PBEsol": "tetragonal", "LDA": "tetragonal", "HSE06": "monoclinic"}, "r²SCAN+rVV10_over_the_polar_phase_in_two_other_quasi_random_arrangements_searched_once_meV_per_formula_unit": ["no polar phase was found", "no polar phase was found"], "phases": {"polar orthorhombic (Pca2₁)": {"search": "PET-MAD relaxed 27 starts, of which 0 kept this phase, and r²SCAN+rVV10 refined 2.", "not_found": "In r²SCAN+rVV10 it relaxed to a structure nearer to the tetragonal phase. It ended 0.46 Å rms from the pure tetragonal phase, with 11 atoms over 0.7 Å from its sites, and 24% of the way to the polar phase. That end lies at -30.3 meV per formula unit from the monoclinic phase."}, "monoclinic (P2₁/c)": {"search": "PET-MAD relaxed 83 starts, of which 81 kept this phase, and r²SCAN+rVV10 refined 2.", "r²SCAN+rVV10": {"a_b_c_A": [5.352, 5.187, 5.08], "angles_deg": [90.0, 90.0, 101.0], "volume_per_cation_site_A3": 34.61, "by_element": {"Ga": {"coordination": 5.1, "bond_A": 1.97, "bader_charge_e": 2.01}, "Hf": {"coordination": 6.3, "bond_A": 2.106, "bader_charge_e": 2.72}, "Zr": {"coordination": 6.4, "bond_A": 2.126, "bader_charge_e": 2.68}, "P": {"coordination": 4.0, "bond_A": 1.551, "bader_charge_e": 3.87}, "O": {"coordination": 2.8, "bond_A": 1.992, "bader_charge_e": -1.37}}}, "r²SCAN": {"a_b_c_A": [5.371, 5.205, 5.093], "angles_deg": [90.0, 90.0, 101.1]}, "PBEsol": {"a_b_c_A": [5.345, 5.185, 5.09], "angles_deg": [90.0, 90.0, 101.3]}, "LDA": {"a_b_c_A": [5.293, 5.135, 5.051], "angles_deg": [90.0, 90.0, 101.2]}, "gap_eV": {"r²SCAN+rVV10": 4.01, "r²SCAN": 4.03, "PBEsol": 3.47, "LDA": 3.45, "HSE06": 5.14}}, "antipolar orthorhombic (Pbca)": {"search": "PET-MAD relaxed 43 starts, of which 34 kept this phase, and r²SCAN+rVV10 refined 4.", "r²SCAN+rVV10": {"a_b_c_A": [5.21, 4.975, 5.11], "volume_per_cation_site_A3": 33.11, "by_element": {"Ga": {"coordination": 5.0, "bond_A": 1.969, "bader_charge_e": 2.0}, "Hf": {"coordination": 6.5, "bond_A": 2.12, "bader_charge_e": 2.73}, "Zr": {"coordination": 6.4, "bond_A": 2.132, "bader_charge_e": 2.68}, "P": {"coordination": 3.9, "bond_A": 1.565, "bader_charge_e": 3.82}, "O": {"coordination": 2.8, "bond_A": 2.005, "bader_charge_e": -1.37}}}, "r²SCAN": {"a_b_c_A": [5.228, 4.994, 5.127]}, "PBEsol": {"a_b_c_A": [5.209, 4.975, 5.104]}, "LDA": {"a_b_c_A": [5.156, 4.928, 5.059]}, "gap_eV": {"r²SCAN+rVV10": 3.86, "r²SCAN": 3.88, "PBEsol": 3.35, "LDA": 3.32, "HSE06": 4.99}}, "tetragonal (P4₂/nmc)": {"search": "PET-MAD relaxed 91 starts, of which 67 kept this phase, and r²SCAN+rVV10 refined 9.", "r²SCAN+rVV10": {"a_b_c_A": [5.178, 5.049, 5.043], "volume_per_cation_site_A3": 32.96, "by_element": {"Ga": {"coordination": 4.9, "bond_A": 1.938, "bader_charge_e": 2.02}, "Hf": {"coordination": 6.5, "bond_A": 2.129, "bader_charge_e": 2.73}, "Zr": {"coordination": 6.3, "bond_A": 2.131, "bader_charge_e": 2.69}, "P": {"coordination": 4.0, "bond_A": 1.557, "bader_charge_e": 3.88}, "O": {"coordination": 2.8, "bond_A": 1.998, "bader_charge_e": -1.38}}, "rms_shift_from_the_pure_phase_A": 0.4, "share_of_Hf_and_Zr_with_eight_bonds_of_those_that_vacancies_allow": 0.5}, "r²SCAN": {"a_b_c_A": [5.193, 5.062, 5.064]}, "PBEsol": {"a_b_c_A": [5.171, 5.047, 5.041]}, "LDA": {"a_b_c_A": [5.12, 5.004, 4.999]}, "gap_eV": {"r²SCAN+rVV10": 4.24, "r²SCAN": 4.23, "PBEsol": 3.69, "LDA": 3.69, "HSE06": 5.42}}, "non-polar orthorhombic (Pbcn)": {"search": "PET-MAD relaxed 27 starts, of which 0 kept this phase, and r²SCAN+rVV10 refined 2.", "not_found": "In r²SCAN+rVV10 it relaxed to a structure nearer to the tetragonal phase. It ended 0.41 Å rms from the pure tetragonal phase, with 5 atoms over 0.7 Å from its sites, and 39% of the way to the Pbcn phase. That end lies at +96.0 meV per formula unit from the monoclinic phase."}}, "r²SCAN+rVV10_structure_of_the_polar_start's_end": {"cell_A": [[10.217, 0.0, 0.0], [0.0, 10.102, 0.0], [0.0, 0.0, 10.149]], "fractional_positions": {"Ga": "0.0069 0.0135 0.0374; 0.5042 0.2651 0.2815; 0.5068 0.4794 0.5283", "Hf": "0.9851 0.9910 0.4957; 0.0113 0.2499 0.7612; 0.9798 0.5045 0.5253; 0.0001 0.7618 0.2611; 0.2467 0.2774 0.5050; 0.2379 0.7289 0.5098; 0.4910 0.2602 0.7838; 0.5209 0.5008 0.0235; 0.4916 0.7417 0.2725; 0.7651 0.0139 0.7785; 0.7431 0.2541 0.0147; 0.7571 0.2426 0.5249; 0.7859 0.7724 0.0141", "Zr": "0.9887 0.2465 0.2636; 0.0158 0.5144 0.0162; 0.0038 0.7812 0.7509; 0.2630 0.0178 0.2829; 0.2510 0.0193 0.7745; 0.2420 0.2546 0.0348; 0.2539 0.4990 0.7592; 0.2619 0.7668 0.0138; 0.5233 0.9976 0.0193; 0.5001 0.0074 0.5200; 0.7327 0.9822 0.2784; 0.7658 0.5181 0.7919; 0.7157 0.7220 0.5297", "P": "0.2384 0.5110 0.2594; 0.4522 0.7785 0.7570; 0.7361 0.4841 0.2857", "O": "0.1331 0.1073 0.1528; 0.1080 0.1534 0.4029; 0.1635 0.1519 0.6603; 0.1039 0.1163 0.9033; 0.0804 0.3533 0.1190; 0.1652 0.4176 0.3576; 0.1106 0.3907 0.6190; 0.1309 0.3720 0.8727; 0.1367 0.5978 0.1836; 0.0684 0.6553 0.4259; 0.1290 0.6393 0.6733; 0.1778 0.6050 0.9324; 0.1131 0.8491 0.1093; 0.1175 0.8986 0.3599; 0.1146 0.8909 0.6112; 0.1694 0.8551 0.8574; 0.3693 0.1761 0.1885; 0.3436 0.1056 0.4470; 0.4290 0.0794 0.6926; 0.3586 0.1201 0.9271; 0.3218 0.4324 0.1622; 0.4136 0.3592 0.4140; 0.3436 0.3360 0.6740; 0.3829 0.3893 0.9167; 0.4216 0.6624 0.0933; 0.3174 0.6201 0.3312; 0.3422 0.5691 0.5767; 0.4237 0.6389 0.8076; 0.3757 0.9083 0.1450; 0.3731 0.8573 0.4013; 0.3480 0.8321 0.6594; 0.4219 0.8654 0.8817; 0.6509 0.0945 0.1326; 0.5954 0.1327 0.3812; 0.6727 0.0722 0.6120; 0.6133 0.1364 0.8897; 0.5761 0.3344 0.1213; 0.6648 0.3860 0.3795; 0.5903 0.3166 0.6171; 0.6297 0.3866 0.8766; 0.6361 0.5662 0.2052; 0.5567 0.6390 0.4311; 0.6403 0.5651 0.6412; 0.6643 0.6239 0.9465; 0.6299 0.8355 0.1539; 0.6227 0.8735 0.4111; 0.5808 0.8140 0.6855; 0.6686 0.9017 0.9130; 0.8934 0.1572 0.1088; 0.8547 0.1100 0.3731; 0.9124 0.1333 0.6203; 0.8503 0.1689 0.8582; 0.8238 0.3993 0.1939; 0.9163 0.3456 0.4267; 0.8567 0.3773 0.6672; 0.8726 0.4019 0.9354; 0.9013 0.6473 0.1277; 0.8138 0.5814 0.3777; 0.8751 0.6370 0.6328; 0.9059 0.6504 0.8783; 0.8783 0.9037 0.1546; 0.8700 0.8454 0.3997; 0.8549 0.8815 0.6494; 0.9159 0.9075 0.9019"}}, "notes_on_the_results": {"doubts": ["The cell that is listed as tetragonal is so only on average. It has distorted with the cell's own period, and only 50% of the Hf and Zr that could have eight bonds keep them. An undistorted tetragonal phase would lie higher."]}, "run_times": ["one phase's search with PET-MAD, and its r²SCAN+rVV10 relaxations in our DFT code, 20 runs (96 atoms): 163 to 1,779 s each on 8 vCPUs (AMD EPYC 9755, Intel Xeon).", "tighter r²SCAN+rVV10 relaxations of the phases in our DFT code, 6 runs (96 atoms): 59 to 90 s each on 8 vCPUs (AMD EPYC 9755).", "r²SCAN+rVV10 single points in our DFT code, with a search for lower electronic states and Bader charges (96 atoms): 978 s on 8 vCPUs (AMD EPYC 9755).", "the phases, bands and saddle relaxed again in r²SCAN, in our DFT code, with steps from PET-MAD (96 atoms): 330 s on 8 vCPUs (AMD EPYC 9755).", "tighter r²SCAN relaxations of the phases in our DFT code (96 atoms): 242 s on 8 vCPUs (AMD EPYC 9755).", "r²SCAN single points in our DFT code, with a search for lower electronic states (96 atoms): 281 s on 8 vCPUs (AMD EPYC 9755).", "the phases, bands and saddle relaxed again in PBEsol, in our DFT code, with steps from PET-MAD (96 atoms): 179 s on 8 vCPUs (AMD EPYC 9755).", "tighter PBEsol relaxations of the phases in our DFT code (96 atoms): 151 s on 8 vCPUs (AMD EPYC 9755).", "PBEsol single points in our DFT code, with a search for lower electronic states (96 atoms): 91 s on 8 vCPUs (AMD EPYC 9755).", "the phases, bands and saddle relaxed again in LDA, in our DFT code, with steps from PET-MAD (96 atoms): 182 s on 8 vCPUs (AMD EPYC 9755).", "tighter LDA relaxations of the phases in our DFT code (96 atoms): 165 s on 8 vCPUs (AMD EPYC 9755).", "LDA single points in our DFT code, with a search for lower electronic states (96 atoms): 73 s on 8 vCPUs (AMD EPYC 9755).", "HSE06 single points in our DFT code, with a search for lower electronic states (96 atoms): 29 s on one H100."]}